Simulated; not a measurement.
{"formula": "CrN", "space_group": "Fm-3m", "property": "the paramagnet's gap, local moment and mass enhancement, from its frontier d bands alone", "method": {"name": "DMFT on the frontier bands, starting from the crystal as relaxed in r²SCAN", "program": "w2dynamics 1.1.5; Quantum ESPRESSO 7.5; our DFT code; TRIQS 4.0.2", "settings": {"bands": "r2scan", "kelvin": 600}, "run_in": "r²SCAN+DMFT on the frontier bands at 600 K", "by_quantity": ["band gap: r²SCAN+DMFT on the frontier bands at 600 K, paramagnetic"], "in_general": "Dynamical mean-field theory, by quantum Monte Carlo without magnetic order, on only the r²SCAN d bands at the Fermi level, which must stand apart. U and J come from the constrained RPA, raised by 15% (PBEsol's by 30%) where only some d orbitals count. Only density–density terms are kept. Correlations between atoms, spin–orbit coupling and other bands, which may narrow a gap, are left out. Quantum ESPRESSO gives the bands, our DFT code U and J, w2dynamics the impurity's solution, and TRIQS the lattice sums. Our own scripts choose the bands, run the loop, fit the self-energy, and derive gaps, masses and γ.", "caveats": ["Whether and by how much the calculated U and J are raised was chosen here to suit measured gaps and heat capacities, perhaps including this crystal's."]}, "values": {"paramagnet's_state_by_DMFT_on_the_frontier_bands_(insulator_semimetal_bad_metal_damped_metal_or_Fermi_liquid)": "insulator", "paramagnet's_gap_by_DMFT_on_the_frontier_bands_in_eV": 1.7, "gap_clear_of_the_other_bands_in_DMFT_on_the_frontier_bands": true, "mass_enhancement_by_DMFT_on_the_frontier_bands": null, "electronic_heat_capacity_coefficient_γ_by_DMFT_on_the_frontier_bands_per_formula_unit_in_mJ/(mol_K²)": null, "paramagnet's_lasting_local_moment_along_one_axis_by_DMFT_on_the_frontier_bands_in_μB": 2.9, "instantaneous_local_moment_along_one_axis_by_DMFT_on_the_frontier_bands_in_μB": 2.89}, "structure": {"cell": {"a": 4.142}, "sites": [["Cr", "4a", 0, 0, 0], ["N", "4b", 0.5, 0.5, 0.5]], "relaxed_in": "r²SCAN", "starting_structure": "a measured one from the Crystallography Open Database"}, "notes_on_the_results": {"notes": ["DMFT of the paramagnet at 600 K, by w2dynamics and TRIQS on Cr's d bands alone, which in Quantum ESPRESSO's r²SCAN (with PBEsol's pseudopotentials, remade without their model core charges) without spin are 8.09 eV wide and hold 3 electrons in five orbitals on each Cr. The constrained RPA, by our DFT code, gives U = 3.8 and J = 0.46 eV.", "The paramagnet is an insulator, with a gap of 1.7 eV, where the bands have none. That counts these bands alone. In r²SCAN the nearest others lie 2.2 eV below the Fermi level and 6.2 eV above it, which is outside the gap if it opens evenly about that level.", "The number of electrons on each Cr fluctuates by ±0.38. Electrons in each orbital, lowest level first: t₂g 0.99 × 3; eg 0.01 × 2. The bands have 0.92 and 0.12.", "Its moment is 2.89 μB at any instant, as a root mean square along one axis, and 2.87 μB of that lasts rather than being screened. The states peak at roughly −1.0 and +1.9 eV from the middle of the gap."], "on_the_method": {"caveats": ["The paramagnet is an insulator, with a gap of 1.7 eV, where the bands have none. That counts these bands alone."]}}, "run_times": {"this_calculation": ["Quantum ESPRESSO, r²SCAN ground state and orbital-projected bands (2 atoms): 13 s on 16 vCPUs (AMD EPYC)."]}}